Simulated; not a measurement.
{"formula": "NaB15", "space_group": "Imma", "property": "relaxed structure and ground state", "method": {"name": "PBE+D3", "program": "dft", "in_general": "The crystal is relaxed with density functional theory in a plane-wave PAW code, using PBE+D3, with spin. That is PBE, a GGA functional, with the D3(BJ) correction for dispersion forces. DFT starts from a learned potential's guess (PET-MAD or PET-OMat) where that lies near the starting structure, and from the starting structure too where the guess goes far. A few collinear magnetic orders are tried wherever a moment survives, and the relaxation keeps the starting symmetry unless such an order lowers it. All this is at 0 K, for perfectly ordered crystals, without zero-point energy, spin–orbit coupling or a Hubbard U."}, "structure": {"cell": {"a": 5.798, "b": 10.224, "c": 8.344}, "sites": [["Na", "4e", 0, 0.25, 0.1607], ["B", "4e", 0, 0.25, 0.7508], ["B", "8h", 0, 0.1005, 0.654], ["B", "8h", 0, 0.1462, 0.8928], ["B", "8h", 0, 0.165, 0.4543], ["B", "16j", 0.161, 0.0488, 0.3346], ["B", "16j", 0.2483, 0.0811, 0.537]], "relaxed_in": "PBE+D3", "starting_structure": "a calculated one from the Materials Project", "before_relaxation": {"space_group": "Imma", "cell": {"a": 5.837, "b": 10.263, "c": 8.427}, "sites": [["Na", "4e", 0, 0.25, 0.1617], ["B", "4e", 0, 0.25, 0.7557], ["B", "8h", 0, 0.1026, 0.6514], ["B", "8h", 0, 0.1452, 0.8965], ["B", "8h", 0, 0.1648, 0.4522], ["B", "16j", 0.1605, 0.0471, 0.3343], ["B", "16j", 0.2473, 0.0815, 0.5357]]}}, "values": {"volume_Å3_per_atom": 7.73, "density_g_per_cm3": 2.49, "formation_energy_eV_per_atom": -0.057, "band_gap_eV": 0.0, "magnetic_order": "none"}, "notes_on_the_results": {"notes": ["Relaxed NaB₁₅: space group Imma, 32 atoms in the primitive cell, 7.73 Å³ per atom, 2.49 g/cm³", "Neighbours: Na has 16 B at 2.47 to 2.85 Å [4 more B at 3.17 Å]. B1 has 4 B (2 at 1.59 and 2 at 1.73 Å). B2 has 7 B (6 at 1.73 to 1.79 and 1 at 2.05 Å). B3 has 5 B (3 at 1.59 to 1.71 and 2 at 2.05 to 2.12 Å) and 1 Na at 2.47 Å. B4 has 6 B (1 at 1.74, 1 at 1.79 and 4 at 1.81 Å) and 1 Na at 2.60 Å. B5 has 6 B at 1.75 to 1.87 Å and 2 Na at 2.68 and 2.85 Å. B6 has 6 B at 1.71 to 1.81 Å and 1 Na at 2.80 Å. The shortest Na–Na distance is 3.26 Å.", "Formation energy: −0.057 eV per atom, from bcc Na (space group Im-3m) and α-rhombohedral B (space group R-3m).", "Magnetism: no moments survive from a start with parallel spins.", "Band gap (PBE+D3): none, as the valence and conduction bands overlap, by at least 0.09 eV. The density of states at the Fermi level, averaged over about 0.1 eV, is under 0.02 per eV per atom."]}, "run_times": {"this_calculation": ["The learned potential PET-MAD, first guess at the structure, which DFT may not use (32 atoms): 14 s on 4 vCPUs (Intel Xeon).", "PBE+D3 single point, 2 runs (32 atoms): 12 s (45 k-points, spin-polarised) and 18 s (144 k-points, light settings) on 4 vCPUs (Intel Xeon).", "PBE+D3 single point, 2 runs (32 atoms): 5 s (144 k-points, spin-polarised, light settings) and 9 s (360 k-points) on 16 vCPUs (AMD EPYC).", "PBE+D3 relaxation, 2 runs (32 atoms): 8 s (75 k-points, 9 steps) and 13 s (192 k-points, 2 steps) on 16 vCPUs.", "PBE+D3 single point with band energies, 4 runs (32 atoms, 192 k-points): from 5 s (bands at 25 k-points) to 28 s (bands at 519 k-points) on 16 vCPUs, summing to 55 s.", "s-dftd3, D3 dispersion energies at several volumes (32 atoms): 1 s on 4 vCPUs (AMD EPYC).", "Together these used 27 vCPU-minutes."]}}